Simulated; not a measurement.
{"formula": "Zn4Si2O7(OH)2·H2O", "space_group": "Imm2", "property": "the elastic constants, and the bulk, shear and Young's moduli", "method": {"name": "small strains, starting from the crystal as relaxed in RPBE", "program": "our DFT code", "run_in": "RPBE", "as_run": ["Our DFT code strained the relaxed crystal, in RPBE."], "in_general": "The cell is strained slightly along each independent direction, its atoms are relaxed, and the elastic constants are read from the stresses, in the ground state's own method and magnetic order. The moduli are Hill's means for a dense polycrystal at 0 K. They say how a perfect crystal gives at first, and nothing of when it yields or breaks. Our DFT code, VASP or ABINIT gives the forces and stresses, and our own scripts fit the constants to them. Outside our DFT code they also relax the atoms, and they correct VASP's stress for its cutoff."}, "notes": ["Our DFT code strained the relaxed crystal, in RPBE."], "values": {"bulk_modulus_in_GPa": 72, "shear_modulus_in_GPa": 25, "Young's_modulus_in_GPa": 68}, "structure": {"cell": {"a": 8.663, "b": 10.932, "c": 5.258}, "sites": [["Zn", "8e", 0.2004, 0.165, 0], ["H", "4c", 0.3699, 0, 0.1649], ["H", "4c", 0.413, 0, 0.6458], ["Si", "4d", 0, 0.1471, 0.5063], ["O", "2a", 0, 0, 0.5805], ["O", "2b", 0, 0.5, 0.0279], ["O", "4c", 0.297, 0, 0.024], ["O", "4d", 0, 0.1702, 0.1969], ["O", "8e", 0.1575, 0.2058, 0.6357]], "relaxed_in": "RPBE", "starting_structure": "a measured one from the Crystallography Open Database"}, "notes_on_the_results": {"notes": ["Elastic constants in GPa (atoms relaxed under strains of about 1%, x along a and y in the plane of a and b): C₁₁ = 99.8, C₁₂ = 69.4, C₁₃ = 44.3, C₂₂ = 129, C₂₃ = 44.7, C₃₃ = 109, C₄₄ = 17.5, C₅₅ = 29.8, C₆₆ = 24.3.", "A polycrystal, by Hill's mean: bulk modulus 71.8 GPa, shear modulus 25.3 GPa, Young's modulus 68.0 GPa, Poisson's ratio 0.34."]}, "run_times": {"this_calculation": ["Our DFT code, RPBE relaxation in a fixed cell for the elastic constants, 7 runs (20 atoms, 96 k-points): from 4 s (1 step) to 31 s (7 steps) on 16 vCPUs (AMD EPYC), summing to 2.9 min."]}}